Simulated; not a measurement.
{"formula": "BaSn4Sb2", "space_group": "R-3m", "property": "Mössbauer parameters", "of": {"nucleus": "121Sb"}, "method": {"name": "r²SCAN+rVV10", "program": "dft", "known_error": "In our tests its isomer shifts missed 16 measured ones by 0.5 mm/s on average, and its quadrupole couplings missed 83 measured ones of various elements, three of them Sb's, by 10% in the median."}, "notes": ["The parameters are for atoms at rest. Velocities are for the γ ray of 37.13 keV. The coupling is eQVzz, for the ground level's tabulated quadrupole moment Q of −543 mb (Stone, IAEA, INDC(NDS)-0833, 2021).", "The isomer shift is against InSb, from the density at the nucleus by a straight line that is fitted to the measured shifts of 16 sites. In our tests that line put InSb itself at +0.47 mm/s, and not at zero. How well it ranks similar crystals hasn't been tested.", "Spin–orbit coupling is left out, which can move the gradients at and beside Sn and Sb. In our tests it moved some heavy elements' by next to nothing, and Bi's in Bi₂Se₃ by over half."], "structure": {"cell": {"a": 5.196, "c": 28.944}, "sites": [["Ba", "3a", 0, 0, 0], ["Sn", "6c", 0, 0, 0.1664], ["Sn", "6c", 0, 0, 0.4355], ["Sb", "6c", 0, 0, 0.2681]], "relaxed_in": "r²SCAN+rVV10", "starting_structure": "a calculated one from the Alexandria database"}, "values": {"sites": {"Sb": {"isomer_shift_mm_per_s": -0.71, "quadrupole_coupling_mm_per_s": 0.27, "Vzz_1e21_V_per_m2": -0.62, "asymmetry": 0, "Vzz_axis": "along c (towards a neighbouring Sn)"}}}, "ground_state": {"method": "r²SCAN+rVV10", "program": "dft", "energy_above_hull_meV_per_atom": 158, "magnetic_order": "none"}, "notes_on_the_results": {"notes": ["By Löwdin's projections, Sb's valence shell holds 1.63 s and 3.52 p electrons, of which the p orbital along the axis of Vzz holds 1.15 electrons, and the two across it 1.18 each on average. These counts move charge from anions to cations, so they compare only between sites with like neighbours, and to about 0.03 electron. In our tests an imbalance of under 0.2 electron followed the gradient poorly. In a few test crystals an s electron was worth about −19 mm/s of shift, and a p electron +1."]}, "run_times": {"this_property": ["r²SCAN+rVV10 single point with electric field gradients, 2 runs (7 atoms): 8 s (864 k-points) and 12 s (2,048 k-points) on 16 vCPUs (AMD EPYC).", "r²SCAN+rVV10 single point (7 atoms, 400 k-points): 37 s on 4 vCPUs (Intel Xeon).", "Together these used 7.8 vCPU-minutes."]}}